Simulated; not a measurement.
{"formula": "Si3N4", "space_group": "P31c", "property": "a dopant's or impurity's charge states, levels and formation energy", "of": {"defect": "Ce on Si's site", "site": ["Si", "6c", 0.082, 0.5124, 0]}, "series": ["Guests on Si's site in Si3N4 (P31c)", "Ce on Si's site in different crystals"], "results": {"r²SCAN": {"method": {"name": "r²SCAN supercell at one k-point, searched from several starting structures in PBEsol, corrected for its size, and set against HSE06's band edges, with the energies of the states that are stable or nearly so from a larger supercell of 168 atoms", "program": "VASP 6.6.1 for the supercells and the alignment of the band edges, and our DFT code for the host's permittivities, gap in HSE06 and competing phases, with our own scripts for the search, the relaxations and the size correction", "known_error": "Levels of a 4f shell weren't checked against measurement. In r²SCAN, Eu's lay 1.1 and 2.9 eV nearer the valence band, in two crystals, than an empirical model of spectra puts them. Formation energies were checked only for 8 interstitial 3d metals in Si, and were 0.43 eV (16%) from measured ones on average, and mostly too low.", "formation_energies": "They are VASP's, all lowered by 0.06 eV, which is our DFT code's difference from it on single points at a charge of −1, each with its own elements. That is because VASP's PAW files here are lighter."}, "values": {"host_band_gap_in_HSE06_eV": 6.13, "stable_charges": [2, 1, 0, -1, -2], "transition_levels": [{"charges": "+2/+1", "above_valence_band_eV": 0.81, "below_conduction_band_eV": 5.32}, {"charges": "+1/0", "above_valence_band_eV": 1.39, "below_conduction_band_eV": 4.74}, {"charges": "0/-1", "above_valence_band_eV": 3.05, "below_conduction_band_eV": 3.08}, {"charges": "-1/-2", "above_valence_band_eV": 5.41, "below_conduction_band_eV": 0.72}], "formation_energy_with_fermi_level_at_valence_band_top_eV": {"+2": 2.02, "+1": 2.83, "0": 4.23, "-1": 7.28, "-2": 12.69, "-3": 19.02, "-4": 25.62}, "formation_energy_with_fermi_level_in_mid_gap_eV": 4.21, "growth_for_these_energies": {"favours_the_defect": "most", "chemical_potentials_from_elements_at_0_K_eV": {"Ce": -3.1, "Si": -1.6}, "in_equilibrium_with": ["N₂ gas at 1000 K and 1 bar", "solid CeSi₃N₅ from the Materials Project"]}, "unpaired_electrons": {"+2": 0, "+1": 1, "0": 0, "-1": 1, "-2": 2}, "capture_of_a_carrier": {"charge_before": 0, "captures": "electron", "zero_phonon_line_eV": 3.08, "relaxation_energy_eV": 1.11, "mean_phonon_energy_meV": null, "huang_rhys_factor": null, "classical_barrier_to_nonradiative_capture_eV": null, "emission_peak_if_radiative_eV": 1.97, "emission_width_at_300_K_eV": null}, "further_charges_may_be_stable": true}, "bader_charges": {"method": "Bader's partition of r²SCAN's density in our DFT code, on VASP's structures and spins, in units of e. They are usually much smaller than formal charges.", "by_the_cell's_charge": {"+2": {"guest": 2.18, "atom_that_it_replaces": 3.21, "nearest_neighbours": [{"element": "N", "count": 5, "mean_charge": -2.23, "in_the_perfect_crystal": -2.41}]}, "+1": {"guest": 2.16, "atom_that_it_replaces": 3.21, "nearest_neighbours": [{"element": "N", "count": 5, "mean_charge": -2.21, "in_the_perfect_crystal": -2.41}]}, "0": {"guest": 2.13, "atom_that_it_replaces": 3.21, "nearest_neighbours": [{"element": "N", "count": 4, "mean_charge": -2.17, "in_the_perfect_crystal": -2.41}]}, "−1": {"guest": 1.93, "atom_that_it_replaces": 3.21, "nearest_neighbours": [{"element": "N", "count": 6, "mean_charge": -2.32, "in_the_perfect_crystal": -2.41}]}, "−2": {"guest": 1.56, "atom_that_it_replaces": 3.21, "nearest_neighbours": [{"element": "N", "count": 6, "mean_charge": -2.36, "in_the_perfect_crystal": -2.41}]}}}, "second_code": {"method": "Our DFT code repeated the stable states in r²SCAN as single points on VASP's structures and spins, with its own PAW files and its own energies of the elements. It then searched each for a lower electronic state, with the spin free and the atoms held. The structures, the band edges, any change in a larger supercell and any hydrogen-like estimate are taken from the first calculation, so those aren't checked.", "levels_above_valence_band": {"(+2/+1)": {"VASP_eV": 0.81, "dft_eV": 0.85, "difference_as_percent_of_the_gap": 0.7}, "(+1/0)": {"VASP_eV": 1.39, "dft_eV": 1.34, "difference_as_percent_of_the_gap": -0.8}, "(0/−1)": {"VASP_eV": 3.05, "dft_eV": 3.04, "difference_as_percent_of_the_gap": -0.3}, "(−1/−2)": {"VASP_eV": 5.41, "dft_eV": 5.38, "difference_as_percent_of_the_gap": -0.6}}, "formation_energy_from_the_elements_in_mid_gap": {"VASP_eV": 2.77, "dft_eV": 2.71, "difference_as_percent": -2.0}, "search_by_charge": {"+2": "It found no state more than 0.05 eV lower.", "+1": "It found no state more than 0.05 eV lower.", "0": "It found no state more than 0.05 eV lower.", "−1": "It found no state more than 0.05 eV lower.", "−2": "It found no state more than 0.05 eV lower."}}, "g0w0": {"method": "Our DFT code ran G₀W₀ from r²SCAN, without spin–orbit coupling, on the host's own cell, with a k-mesh of 3×2×2, and on the defect's closed shells, with the supercell's 84 sites and one k-point. A closed shell's quasiparticle gives the level with the atoms held, and our own code corrects that for the cell's size, taking its charge as a point. VASP's energy of the relaxation that follows is added where an electron leaves, and subtracted where one arrives. A level that takes several electrons at once is the mean of its steps. These levels weren't converged in the cell's size or checked against measurements, and a d or f level can depend strongly on the functional from which G₀W₀ starts.", "host's_gap_eV": 6.94, "levels": {"(+2/+1)": {"r²SCAN's_level_as_percent_of_HSE06's_gap": 13, "doubt": "Our DFT code warned of this quasiparticle, or it mixes several of r²SCAN's orbitals.", "G₀W₀'s_level_above_its_valence_band_eV": 0.74, "as_percent_of_its_gap": 11, "steps": [{"from_charge": 2, "to_charge": 1, "G₀W₀'s_level_with_the_atoms_held_eV": 1.76, "r²SCAN's_relaxation_energy_eV": 0.96, "change_in_a_larger_supercell_eV": -0.06}]}, "(+1/0)": {"r²SCAN's_level_as_percent_of_HSE06's_gap": 23, "G₀W₀'s_level_above_its_valence_band_eV": 1.2, "as_percent_of_its_gap": 17, "steps": [{"from_charge": 0, "to_charge": 1, "G₀W₀'s_level_with_the_atoms_held_eV": 0.1, "r²SCAN's_relaxation_energy_eV": 1.22, "change_in_a_larger_supercell_eV": -0.12}]}, "(0/−1)": {"r²SCAN's_level_as_percent_of_HSE06's_gap": 50, "doubt": "Our DFT code warned of this quasiparticle, or it mixes several of r²SCAN's orbitals.", "G₀W₀'s_level_above_its_valence_band_eV": 3.0, "as_percent_of_its_gap": 43, "steps": [{"from_charge": 0, "to_charge": -1, "G₀W₀'s_level_with_the_atoms_held_eV": 4.11, "r²SCAN's_relaxation_energy_eV": 1.11}]}}}}, "HSE06": {"method": {"name": "HSE06 supercell at one k-point, with the atoms relaxed from where r²SCAN left them after a search in PBEsol, and also from where the other hybrid did, and corrected for its size, with r²SCAN's changes of energy in a larger supercell of 168 atoms", "program": "Our DFT code, after the semilocal runs in VASP 6.6.1, with our own scripts for the search, the relaxations and the size correction", "known_error": "Levels of a 4f shell weren't checked against measurement. In r²SCAN, Eu's lay 1.1 and 2.9 eV nearer the valence band, in two crystals, than an empirical model of spectra puts them."}, "values": {"host_band_gap_eV": 6.13, "stable_charges": [2, 0, -1, -2], "transition_levels": [{"charges": "+2/0", "above_valence_band_eV": 0.98, "below_conduction_band_eV": 5.15}, {"charges": "0/-1", "above_valence_band_eV": 2.91, "below_conduction_band_eV": 3.22}, {"charges": "-1/-2", "above_valence_band_eV": 5.44, "below_conduction_band_eV": 0.69}], "capture_of_a_carrier": {"charge_before": 0, "captures": "electron", "zero_phonon_line_eV": 3.22, "relaxation_energy_eV": 1.13, "mean_phonon_energy_meV": null, "huang_rhys_factor": null, "classical_barrier_to_nonradiative_capture_eV": null, "emission_peak_if_radiative_eV": 2.1, "emission_width_at_300_K_eV": null}, "further_charges_may_be_stable": true}}, "DD-RSH-CAM": {"method": {"name": "DD-RSH-CAM supercell at one k-point, with the atoms relaxed from where r²SCAN left them after a search in PBEsol, and corrected for its size, with r²SCAN's changes of energy in a larger supercell of 168 atoms", "program": "Our DFT code, after the semilocal runs in VASP 6.6.1, with our own scripts for the search, the relaxations and the size correction", "known_error": "Levels of a 4f shell weren't checked against measurement. In r²SCAN, Eu's lay 1.1 and 2.9 eV nearer the valence band, in two crystals, than an empirical model of spectra puts them."}, "values": {"host_band_gap_eV": 7.26, "stable_charges": [2, 0, -1, -2, -3, -4], "further_charges_may_be_stable": true, "transition_levels": [{"charges": "+2/0", "above_valence_band_eV": 1.48, "below_conduction_band_eV": 5.78}, {"charges": "0/-1", "above_valence_band_eV": 3.86, "below_conduction_band_eV": 3.4}, {"charges": "-1/-2", "above_valence_band_eV": 6.16, "below_conduction_band_eV": 1.11}, {"charges": "-2/-3", "above_valence_band_eV": 6.92, "below_conduction_band_eV": 0.35}, {"charges": "-3/-4", "above_valence_band_eV": 7.11, "below_conduction_band_eV": 0.15}], "capture_of_a_carrier": {"charge_before": -1, "captures": "hole", "zero_phonon_line_eV": 3.86, "relaxation_energy_eV": 2.0, "mean_phonon_energy_meV": null, "huang_rhys_factor": null, "classical_barrier_to_nonradiative_capture_eV": null, "emission_peak_if_radiative_eV": 1.86, "emission_width_at_300_K_eV": null}}}}, "agreement": "The functionals r²SCAN, HSE06 and DD-RSH-CAM agree that this defect can turn positive (a donor level) or negative (an acceptor level), but not on its charges: in r²SCAN it is stable at a charge of +2, +1, 0, −1 and −2; in HSE06 at +2, 0, −1 and −2; in DD-RSH-CAM at +2, 0, −1, −2, −3 and −4. A level counts here however deep it is, and needn't dope the crystal. Further charges may be stable in each. Of the levels that can be compared, (0/−1) differs most: r²SCAN, HSE06 and DD-RSH-CAM put it 50%, 47% and 53% of the way up their gaps, and differ by 6% of the gap. These results aren't independent: the hybrids start from r²SCAN's structures and spins, or from each other's, and try no other charge, and r²SCAN takes HSE06's band edges. At a charge of −3 their spins differ, with a net moment of 3 μB in r²SCAN, 1 μB in HSE06 and 1 μB in DD-RSH-CAM. At a charge of −4 their spins differ, with a net moment of 0 μB in r²SCAN, 2 μB in HSE06 and 2 μB in DD-RSH-CAM.", "formation_energy_from_the_elements_in_mid_gap": {"about": "The guest comes from its element at 0 K, and any atom that it replaces returns to its own, so no compound limits their chemical potentials. The Fermi level is in the middle of HSE06's gap, and each method has its own lowest charge there. The elements have r²SCAN's structures and magnetic orders in each method, but for weak moments and moves worth under 0.05 eV, and any change that r²SCAN found in a larger supercell is added in each. Unless it's noted otherwise, the r²SCAN and rev-vdW-DF2 values are VASP's, shifted by our DFT code's difference from it on single points in r²SCAN. The HSE06 value comes from the same code and supercells as its levels, with no dispersion forces. The rev-vdW-DF2 value comes from single points in VASP on r²SCAN's structures and spins, at each charge within 0.5 eV of the lowest in r²SCAN. HSE06's and rev-vdW-DF2's formation energies haven't been checked against measurements. HSE06's value rests on elemental Ce, and a hybrid is poorly suited to a metal with partly filled d bands.", "r²SCAN": {"program": "VASP, shifted towards our DFT code", "charge": -1, "energy_eV": 2.71}, "HSE06": {"program": "our DFT code", "charge": -1, "energy_eV": 2.07, "by_charge_with_fermi_level_at_valence_band_top_eV": {"+2": 0.26, "0": 2.23, "−1": 5.13, "−2": 10.58}}, "rev-vdW-DF2": {"program": "VASP, shifted towards our DFT code", "charge": -1, "energy_eV": 2.85}, "agreement": {"on_the_sign": "they agree", "spread_eV": 0.78, "spread_as_percent_of_the_mean_size": 31}}, "explaining_quantities": {"about": "These are for the first supercell, and the charges that came out stable, except those whose energy is only an estimate. Each functional relaxes from the last one's structure, and stops once it's predicted to gain under 8 meV more (16 in r²SCAN, after its first step), so distances may be a few hundredths of an Å off its own minimum, or still the last one's. One k-point can split bonds that should be equal, by as much as 6% for a soft centre in a narrow gap, and so a splitting of that size doesn't show a real distortion. A guest's move off its site may be false too. Orbitals are Kohn–Sham ones at the supercell's one k-point, which misses the band edges, and count from that functional's own valence-band top with no correction for the cell's charge, so they aren't transition levels. The nearest atoms needn't all be bonded.", "host_band_edges_on_r²SCAN's_structure_with_the_mean_potentials_aligned": {"r²SCAN": {"valence_band_top_eV": 0.0, "conduction_band_bottom_eV": 5.33}, "HSE06": {"valence_band_top_eV": -0.71, "conduction_band_bottom_eV": 5.42}}, "host_static_permittivity_in_r²SCAN_principal_values": [7.6, 7.8, 7.8], "r²SCAN": {"moments_and_shares": "within VASP's atomic spheres", "nearest_atoms_of_the_replaced_atom_Å": {"N": [1.73, 1.74, 1.74, 1.75]}, "by_charge": {"+2": {"nearest_atoms_Å": {"N": [2.17, 2.29, 2.42, 2.49, 2.56]}, "guest_off_its_site_Å": 2.05, "largest_move_of_a_host_atom_Å": 0.94, "the_cell's_moment_μB": 0, "highest_filled_orbital": {"eV": -0.07, "percent_on_the_guest": 0}, "lowest_empty_orbital": {"eV": 0.77, "percent_on_the_guest": 99}}, "+1": {"nearest_atoms_Å": {"N": [2.2, 2.23, 2.35, 2.46, 2.6]}, "guest_off_its_site_Å": 2.05, "largest_move_of_a_host_atom_Å": 0.3, "the_cell's_moment_μB": 1, "moment_on_the_guest_μB": 0.0, "highest_filled_orbital": {"eV": 0.02, "percent_on_the_guest": 1}, "lowest_empty_orbital": {"eV": 1.15, "percent_on_the_guest": 99}}, "0": {"nearest_atoms_Å": {"N": [2.1, 2.15, 2.15, 2.19]}, "guest_off_its_site_Å": 0.28, "largest_move_of_a_host_atom_Å": 0.61, "the_cell's_moment_μB": 0, "highest_filled_orbital": {"eV": -0.01, "percent_on_the_guest": 8}, "lowest_empty_orbital": {"eV": 2.01, "percent_on_the_guest": 98}}, "-1": {"nearest_atoms_Å": {"N": [2.28, 2.3, 2.48, 2.5, 2.64, 2.77]}, "guest_off_its_site_Å": 2.16, "largest_move_of_a_host_atom_Å": 0.28, "the_cell's_moment_μB": 1, "moment_on_the_guest_μB": 0.96, "highest_filled_orbital": {"eV": 2.72, "percent_on_the_guest": 99}, "lowest_empty_orbital": {"eV": 3.82, "percent_on_the_guest": 98}}, "-2": {"nearest_atoms_Å": {"N": [2.38, 2.41, 2.58, 2.63, 2.65, 2.75, 2.91], "Si": [2.93, 2.94]}, "guest_off_its_site_Å": 2.27, "largest_move_of_a_host_atom_Å": 0.32, "the_cell's_moment_μB": 2, "moment_on_the_guest_μB": 1.39, "highest_filled_orbital": {"eV": 3.9, "percent_on_the_guest": 92}, "lowest_empty_orbital": {"eV": 4.83, "percent_on_the_guest": 96}}}}, "HSE06": {"moments_and_shares": "Hirshfeld's and Voronoi's, in our DFT code", "nearest_atoms_of_the_replaced_atom_Å": {"N": [1.73, 1.74, 1.74, 1.75]}, "by_charge": {"+2": {"nearest_atoms_Å": {"N": [2.12, 2.25, 2.41, 2.47, 2.54]}, "guest_off_its_site_Å": 2.0, "largest_move_of_a_host_atom_Å": 0.95, "the_cell's_moment_μB": 0, "highest_filled_orbital": {"eV": -0.08, "percent_on_the_guest": 0}, "lowest_empty_orbital": {"eV": 2.46, "percent_on_the_guest": 95}}, "0": {"nearest_atoms_Å": {"N": [2.09, 2.12, 2.12, 2.14]}, "guest_off_its_site_Å": 0.22, "largest_move_of_a_host_atom_Å": 0.56, "the_cell's_moment_μB": 0, "highest_filled_orbital": {"eV": -0.04, "percent_on_the_guest": 3}, "lowest_empty_orbital": {"eV": 3.72, "percent_on_the_guest": 89}}, "-1": {"nearest_atoms_Å": {"N": [2.28, 2.3, 2.47, 2.48, 2.63, 2.76]}, "guest_off_its_site_Å": 2.16, "largest_move_of_a_host_atom_Å": 0.28, "the_cell's_moment_μB": 1, "moment_on_the_guest_μB": 0.99, "highest_filled_orbital": {"eV": 1.58, "percent_on_the_guest": 94}, "lowest_empty_orbital": {"eV": 5.49, "percent_on_the_guest": 40}}, "-2": {"nearest_atoms_Å": {"N": [2.38, 2.4, 2.57, 2.61, 2.63, 2.74, 2.89], "Si": [2.93, 2.94]}, "guest_off_its_site_Å": 2.25, "largest_move_of_a_host_atom_Å": 0.33, "the_cell's_moment_μB": 2, "moment_on_the_guest_μB": 1.44, "highest_filled_orbital": {"eV": 4.23, "percent_on_the_guest": 43}, "lowest_empty_orbital": {"eV": 5.9, "percent_on_the_guest": 26}}}}, "DD-RSH-CAM": {"moments_and_shares": "Hirshfeld's and Voronoi's, in our DFT code", "nearest_atoms_of_the_replaced_atom_Å": {"N": [1.73, 1.74, 1.74, 1.75]}, "by_charge": {"+2": {"nearest_atoms_Å": {"N": [2.1, 2.23, 2.42, 2.45, 2.55]}, "guest_off_its_site_Å": 1.96, "largest_move_of_a_host_atom_Å": 0.96, "the_cell's_moment_μB": 0, "highest_filled_orbital": {"eV": -0.09, "percent_on_the_guest": 0}, "lowest_empty_orbital": {"eV": 4.66, "percent_on_the_guest": 89}}, "0": {"nearest_atoms_Å": {"N": [2.07, 2.11, 2.12, 2.13]}, "guest_off_its_site_Å": 0.2, "largest_move_of_a_host_atom_Å": 0.53, "the_cell's_moment_μB": 0, "highest_filled_orbital": {"eV": -0.07, "percent_on_the_guest": 2}, "lowest_empty_orbital": {"eV": 6.04, "percent_on_the_guest": 74}}, "-1": {"nearest_atoms_Å": {"N": [2.29, 2.3, 2.49, 2.49, 2.65, 2.76]}, "guest_off_its_site_Å": 2.15, "largest_move_of_a_host_atom_Å": 0.29, "the_cell's_moment_μB": 1, "moment_on_the_guest_μB": 0.99, "highest_filled_orbital": {"eV": 1.41, "percent_on_the_guest": 0}, "lowest_empty_orbital": {"eV": 6.63, "percent_on_the_guest": 34}}, "-2": {"nearest_atoms_Å": {"N": [2.4, 2.4, 2.58, 2.6, 2.63, 2.76, 2.9], "Si": [2.93, 2.96]}, "guest_off_its_site_Å": 2.23, "largest_move_of_a_host_atom_Å": 0.36, "the_cell's_moment_μB": 2, "moment_on_the_guest_μB": 1.45, "highest_filled_orbital": {"eV": 4.56, "percent_on_the_guest": 40}, "lowest_empty_orbital": {"eV": 6.96, "percent_on_the_guest": 27}}, "-3": {"nearest_atoms_Å": {"N": [2.47, 2.49, 2.63, 2.66, 2.68, 2.76, 2.81, 2.97], "Si": [2.82, 2.95, 2.97, 2.99]}, "guest_off_its_site_Å": 2.29, "largest_move_of_a_host_atom_Å": 0.45, "the_cell's_moment_μB": 1, "moment_on_the_guest_μB": 0.99, "highest_filled_orbital": {"eV": 4.91, "percent_on_the_guest": 34}, "lowest_empty_orbital": {"eV": 7.44, "percent_on_the_guest": 20}}, "-4": {"nearest_atoms_Å": {"N": [2.27, 2.3, 2.3, 2.36, 2.83], "Si": [2.7, 2.76]}, "guest_off_its_site_Å": 0.45, "largest_move_of_a_host_atom_Å": 1.61, "the_cell's_moment_μB": 2, "moment_on_the_guest_μB": 1.22, "highest_filled_orbital": {"eV": 3.74, "percent_on_the_guest": 19}, "lowest_empty_orbital": {"eV": 6.64, "percent_on_the_guest": 16}}}}}, "structure": {"host": {"relaxed_in": "r²SCAN", "relaxed_by": "our DFT code", "cell": {"a": 7.753, "c": 5.62}, "sites": [["Si", "6c", 0.082, 0.5124, 0], ["Si", "6c", 0.0863, 0.8328, 0.2922], ["N", "2a", 0, 0, 0.2929], ["N", "2b", "1/3", "2/3", 0.9444], ["N", "6c", 0.0034, 0.6852, 0.0387], ["N", "6c", 0.0456, 0.3902, 0.2727]], "starting_structure": "a calculated one from the Materials Project"}, "defect_in_r²SCAN": {"supercell_vectors_Å": [[3.876, -6.714, 5.62], [-7.753, 0.0, 5.62], [-3.876, -6.714, -5.62]], "the_16_nearest_atoms_from_the_guest_by_charge_Å": {"+2": [["N", 1.42, -0.34, -1.61], ["N", 1.82, -0.02, 1.4], ["N", -0.71, -0.28, 2.3], ["N", 0.73, 2.38, -0.1], ["N", 0.68, -2.47, -0.01], ["N", -1.75, 1.54, -1.43], ["Si", 0.9, 0.39, 2.74], ["Si", 1.56, -2.04, -1.5], ["Si", -0.34, 2.64, -1.47], ["N", -1.67, -2.11, -1.46], ["Si", 0.89, 0.38, -3.08], ["N", -2.3, 1.87, 1.3], ["Si", -0.96, -3.11, -0.21], ["N", -3.3, -0.36, 0.02], ["Si", -3.03, 1.35, -0.22], ["Si", -2.08, 0.77, 2.63]], "+1": [["N", 1.43, -0.36, -1.62], ["N", 0.47, 2.18, -0.02], ["N", 1.85, -0.05, 1.44], ["N", -0.71, -0.27, 2.34], ["N", 0.69, -2.5, -0.01], ["N", -1.81, 1.54, -1.47], ["Si", 0.91, 0.4, 2.75], ["Si", 1.56, -2.05, -1.5], ["Si", -0.36, 2.6, -1.43], ["N", -1.69, -2.15, -1.47], ["Si", 0.89, 0.38, -3.07], ["Si", -0.96, -3.12, -0.21], ["N", -2.36, 1.86, 1.32], ["N", -3.31, -0.37, 0.01], ["Si", -3.04, 1.34, -0.22], ["N", -0.7, -0.29, -3.36]], "0": [["N", -0.14, -1.24, -1.68], ["N", -1.41, 1.59, 0.33], ["N", 0.37, -0.77, 1.98], ["N", 1.63, 1.42, -0.32], ["N", 2.54, -1.06, 0.28], ["Si", 1.83, -1.58, 1.82], ["N", -1.18, 1.3, -2.49], ["Si", -2.17, 1.87, -1.14], ["Si", -0.88, -0.4, -2.94], ["Si", -0.17, -2.86, -1.24], ["Si", 3.07, 0.62, 0.06], ["Si", -0.85, -0.31, 3.03], ["Si", -1.15, 2.45, 1.74], ["Si", 1.28, 3.02, 0.08], ["N", -0.97, -3.19, 0.27], ["N", 0.4, 3.2, 1.58]], "-1": [["N", 0.48, 2.23, 0.06], ["N", 1.61, -0.36, -1.6], ["N", 1.97, -0.05, 1.51], ["N", -0.6, -0.24, 2.41], ["N", 0.82, -2.51, 0.02], ["N", -1.73, 1.61, -1.45], ["Si", -0.25, 2.63, -1.36], ["Si", 1.03, 0.43, 2.77], ["Si", 1.69, -2.01, -1.47], ["N", -1.59, -2.14, -1.43], ["Si", 1.04, 0.4, -2.98], ["Si", -0.83, -3.1, -0.18], ["N", -3.2, -0.33, 0.06], ["Si", -2.92, 1.38, -0.18], ["N", -2.28, 1.89, 1.38], ["N", -0.57, -0.25, -3.28]], "-2": [["N", 0.57, 2.3, 0.22], ["N", 1.86, -0.27, -1.52], ["N", -0.51, -0.15, 2.52], ["N", 2.08, 0.03, 1.61], ["N", 0.93, -2.48, 0.14], ["N", -1.68, 1.73, -1.34], ["N", -1.52, -2.11, -1.3], ["Si", 1.78, -1.91, -1.33], ["Si", -0.15, 2.67, -1.22], ["Si", 1.16, 0.5, -2.82], ["Si", -0.73, -3.01, -0.03], ["Si", 1.12, 0.51, 2.85], ["N", -0.46, -0.17, -3.07], ["N", -3.12, -0.26, 0.17], ["Si", -2.84, 1.47, -0.06], ["N", -2.23, 1.99, 1.51]]}}}, "notes": {"on all the methods": ["Charges from +2 to −4 were calculated, in a supercell of 84 atoms whose images lie 9.6 Å apart. There, at one mean-value k-point, away from Γ, VASP relaxed 203 defect structures with PBEsol, and then, with r²SCAN, the best at each charge that the defect held. A relaxation stops, often at its first step in the second functional, once it is predicted to gain under 4 meV more in the first or 8 meV in the second (16 after its first step), and that gain is counted. One that runs out of steps may have up to 50 meV left. The size correction (after Kumagai and Oba) uses a static permittivity of 7.6 to 7.8 by axis. Of the structures in PBEsol, 68 began from random distortions on the reported site, at charges of +2, +1, 0, −1, −2, −3 and −4. Where PBEsol left other forms near the best there, the lowest few were relaxed in r²SCAN too. Last, seven in PBEsol began from the best structure of a nearby charge, which led to a lower state at a charge of +2 and +1. That stage, with its finds carried to nearby charges, lowered the first supercell's own state by 1.98 eV at +2, 1.00 eV at +1, 0.52 eV at −1, 1.10 eV at −2 and 0.33 eV at −3. Each of two sites of Si had its own search through the charges. The numbers here are for the site Si1, on which the defect costs least in r²SCAN, to within 0.1 eV, in mid-gap.", "The levels on the other site are only for information, and are from r²SCAN's energies in the first supercell, counted from HSE06's valence-band top. On Si2 it costs 0.35 eV more in mid-gap, and has (+2/0) at 0.59 eV; (0/−1) at 3.53 eV; (−1/−2) at 5.48 eV; (−2/−3) at 5.59 eV.", "An electron that might trap itself beside it wasn't sought.", "This Ce has no valence electron left to give once the defect's charge is 0, so at +2 the further holes are on the host's atoms.", "Only the nearest neighbours are listed, so longer bonds may be left out.", "An element's sites are numbered in the order in which the structure lists them.", "Every value leaves out spin–orbit coupling, which in r²SCAN hardly changes the host's gap.", "The host was relaxed with its symmetry kept. On a coarser k-mesh that both codes took, VASP's gap with the supercell's PAW files differs from our DFT code's in HSE06 by +0.006 eV (+0.1%), and in DD-RSH-CAM by +0.043 eV (+0.6%). The conduction-band bottom is set by our DFT code's gap, so depths below it from VASP's cells would change by as much against VASP's own.", "DD-RSH-CAM's share of exact exchange comes from the electronic permittivity in r²SCAN, and wasn't made self-consistent. Fitted to the screening in the random-phase approximation on r²SCAN's bands, its inverse range is 1.46 Å⁻¹.", "The search can still miss a lower structure. In 91 settled defects of a random sample, twelve further random starting structures at each charge that they held lowered the least energy at some Fermi level by over 0.1 eV in 11, in r²SCAN's first supercell. The median of those falls was 0.4 eV (17% of the gap), and the largest 1.9 eV. Counting unstable charges too, 27 of 424 states fell by over 0.1 eV. This record's values include no such further random structures.", "At a charge of −3, the search's last stage replaced its earlier state, for a gain of under 0.5 eV. That earlier state could still be the lower in a larger supercell or a hybrid.", "To scale any error here, 0.1 eV is 1.6% of this crystal's gap in HSE06. The tests and other runs of ours that the methods' notes cite mostly used earlier builds of the programs."], "on r²SCAN": ["Aligned by the mean electrostatic potential, HSE06's valence-band top lies 0.71 eV below r²SCAN's, and its conduction-band bottom 0.09 eV above r²SCAN's, whose gap is 5.33 eV with the supercell's settings. Unless it is said below, a deep level stays put while those edges move, so its depth changes by that edge's shift.", "With r²SCAN, VASP also relaxed the states that are stable or nearly so in a larger supercell, of 168 atoms whose images lie 13.4 Å apart, and corrected them likewise. That changed their energies by +0.14 eV at +2, +0.08 eV at +1, −0.04 eV at 0, −0.04 eV at −1, −0.10 eV at −2 and −0.11 eV at −3. The results include those changes, while the structures and the relaxation that follows a capture are the first cell's. Any other charge takes the change of the nearest one that was repeated. Counting from the valence-band top, the first cell alone gave (+2/+1) at 0.88 eV; (+1/0) at 1.51 eV; (0/−1) at 3.05 eV; (−1/−2) at 5.47 eV. A still larger cell might move (+1/0) by up to as much again, either way.", "At a charge of 0, it has 4 N at 2.10 to 2.19 Å, where Si had 4 N at 1.74 Å, and lies 0.3 Å off the site. At a charge of −1, with one unpaired electron and 96% of the atoms' spin on one Ce, it has 6 N at 2.28 to 2.77 Å, where Si had 4 N at 1.74 Å (of which 1 N is now 4.00 Å away), and lies 2.2 Å off the site. At a charge of +1, with one unpaired electron and 75% of the atoms' spin on one N, it has 5 N at 2.20 to 2.60 Å, where Si had 4 N at 1.74 Å (of which 1 N is now 4.01 Å away), and lies 2.0 Å off the site. At a charge of +2, it has 5 N at 2.17 to 2.56 Å, where Si had 4 N at 1.74 Å (of which 1 N is now 4.65 Å away), and lies 2.0 Å off the site, and one N atom has moved 0.9 Å away from the defect's site, and two N have formed a bond of 1.51 Å. At a charge of −2, with two unpaired electrons and 92% of the atoms' spin on one Ce, it has 6 N at 2.38 to 2.75 Å, where Si had 4 N at 1.74 Å (of which 1 N is now 4.12 Å away), and lies 2.3 Å off the site.", "At a charge of −4 it or the atoms near it can rearrange, but the best such structure that was found misses being stable by 0.67 eV where it comes nearest: it has 4 N at 2.21 to 2.33 Å and 2 Si at 2.64 Å, where Si had 4 N at 1.74 Å, and lies 0.5 Å off the site, and one N atom has moved 1.7 Å off its site.", "At a charge of 0 the defect can capture an electron from the conduction-band bottom, which frees 3.08 eV. The atoms then rearrange, by 22.6 amu^½ Å in mass-weighted distance, and give 1.11 eV to phonons, so the emission peaks at 1.97 eV. Of that relaxation, 0.14 eV is the correction for the cell's size, mostly for the ions' polarisation beyond it. The motion and its forces are only those within the cell. An atom moves by 1.5 Å or more, even to the nearest copy of the final structure. Any error in HSE06's gap passes into these energies. So this capture's relaxation probably includes a step from one well to another, which one pair of parabolas doesn't describe, and no phonon energy, Huang–Rhys factor, barrier or width is given. This isn't the light of a transition within Ce's own d or f shells, which wasn't calculated. The electron is taken from its band's edge, though by this method it first traps itself in this crystal, by 0.35 eV, which would lower the zero-phonon line by as much. In our tests of an earlier version of this method in GaN, emission peaks were 0.15 to 0.9 eV too low, or 4 to 26% of its gap.", "Where Ce has a partly filled d or f shell, its levels are less sure, since r²SCAN misplaces such a shell. Spin–orbit coupling is left out, though it is strong in the f shell of Ce.", "N₂ is taken as no richer than at 1000 K and 1 bar, and all else is at 0 K.", "The supercell's shape and volume were held, and the strain around this Ce reaches its images, so the formation energies may be too high or too low.", "The size correction reaches 2.7 eV in the first supercell, so the energy at a charge of −3 and −4 is less sure. By this method, but for the move of the valence-band top to HSE06's, the last hole at a charge of +2 is bound hardly more deeply, if at all, than one that traps itself in the perfect crystal, which gains perhaps 0.29 eV with its self-interaction avoided. So it may belong or pass to the host, and that charge may not be stable. HSE06 often makes so wide a gap too narrow, by a few tenths of an eV or, in the widest, by over 2 eV, so levels may lie further from one edge or both than is given, and one just inside the true gap may be missed. The edges' error also passes into the formation energies of charged states, and of those with a shallow or localised carrier.", "The search was cut short on the side of more negative charges, so one that isn't counted may be stable near the conduction band.", "The chemical potentials rest on energies at 0 K in r²SCAN, by our DFT code, of the elements, the host and any competing phases, each relaxed within its symmetry and searched for lower magnetic states in small cells. Those phases were picked from lists of known and predicted crystals by earlier calculations and learned potentials' estimates, so one may have been missed. Unmeasured cells that seem to be only the host with a little of the guest weren't counted.", "At a charge of −1, +1, +2 and −2 it has moved so far that it is really an interstitial beside a vacancy."], "on HSE06": ["Our DFT code then relaxed the perfect cell and ten of the defect's structures in HSE06, on the same lattice. The perfect cell's atoms moved by up to 0.01 Å, which gained 0.01 eV, and the defect's structures were given the same moves beforehand. The valence-band top and the gap of 6.13 eV are HSE06's by our DFT code for the crystal's own cell, whose atoms were relaxed likewise, but on a k-mesh and with its symmetry kept. That hardly changed the gap.", "At each structure's end our DFT code searched for a lower electronic state, with the net spin free. The atoms were held in that search, so it can miss a state that is lower only once they have moved. For the states that count it found none more than 0.03 eV lower.", "At a charge of −4 the defect was also relaxed from the structure and spin that it has in DD-RSH-CAM, which gave the state that counts, whose gain on relaxing is from there.", "With r²SCAN, VASP also relaxed the states that are stable or nearly so in a larger supercell, of 168 atoms whose images lie 13.4 Å apart, and corrected them likewise. That changed their energies by +0.14 eV at +2, +0.08 eV at +1, −0.04 eV at 0, −0.04 eV at −1, −0.10 eV at −2 and −0.11 eV at −3. HSE06 wasn't run in that cell, and its energies at those charges are given the same changes. A still larger cell might move a level by up to as much again, either way. Any other charge takes the change of the nearest one that was repeated.", "As the Fermi level rises through the gap, the defect's charge goes from +2 to 0, then −1, then −2. (+2/0) lies 0.98 eV above the valence-band top and 5.15 eV below the conduction-band bottom. It takes more than one electron at once (negative U), and there the charge +1 lies 0.11 eV higher. (0/−1) lies 2.91 eV above the valence-band top and 3.22 eV below the conduction-band bottom. (−1/−2) lies 5.44 eV above the valence-band top and 0.69 eV below the conduction-band bottom.", "Counting from the valence-band top, the study from r²SCAN's energies, in the same gap, has (+2/+1) at 0.81 eV; (+1/0) at 1.39 eV; (0/−1) at 3.05 eV; (−1/−2) at 5.41 eV.", "At a charge of 0, it has 4 N at 2.09 to 2.14 Å, where Si had 4 N at 1.74 Å. At a charge of −1, with one unpaired electron and 97% of the atoms' spin on one Ce, it has 6 N at 2.28 to 2.76 Å, where Si had 4 N at 1.74 Å (of which 1 N is now 4.00 Å away), and lies 2.2 Å off the site. At a charge of +2, it has 5 N at 2.12 to 2.54 Å, where Si had 4 N at 1.74 Å (of which 1 N is now 4.61 Å away), and lies 2.0 Å off the site, and one N atom has moved 0.9 Å away from the defect's site, and two N have formed a bond of 1.50 Å. At a charge of −2, with two unpaired electrons and 72% of the atoms' spin on one Ce, it has 7 N at 2.38 to 2.89 Å, where Si had 4 N at 1.74 Å (of which 1 N is now 4.09 Å away), and lies 2.3 Å off the site.", "The defect's own relaxation in HSE06 gained 0.05 eV at +2, 0.06 eV at +1, 0.05 eV at 0, 0.01 eV at −1, 0.02 eV at −2, 0.02 eV at −3 and 0.03 eV at −4.", "At a charge of 0 the defect can capture an electron from the conduction-band bottom, which frees 3.22 eV. The atoms then rearrange, by 23.2 amu^½ Å in mass-weighted distance, and give 1.13 eV to phonons, so the emission peaks at 2.10 eV. Of that relaxation, 0.13 eV is the correction for the cell's size, mostly for the ions' polarisation beyond it. The motion and its forces are only those within the cell. An atom moves by 1.5 Å or more, even to the nearest copy of the final structure. Any error in HSE06's gap passes into these energies. So this capture's relaxation probably includes a step from one well to another, which one pair of parabolas doesn't describe, and no phonon energy, Huang–Rhys factor, barrier or width is given. This isn't the light of a transition within Ce's own d or f shells, which wasn't calculated. This hybrid's light, as it's calculated here, wasn't checked against measurement.", "Where Ce has a partly filled d or f shell, its levels are less sure, since its starting structures and spins come from semilocal functionals, and a hybrid too can misplace such a shell. Spin–orbit coupling is left out, though it is strong in the f shell of Ce.", "In the study in r²SCAN, but for the move of the valence-band top to HSE06's, the last hole at a charge of +2 is bound hardly more deeply, if at all, than one that traps itself in the perfect crystal, which gains perhaps 0.29 eV with its self-interaction avoided. So it may belong or pass to the host, and that charge may not be stable. HSE06 often makes so wide a gap too narrow, by a few tenths of an eV or, in the widest, by over 2 eV, so levels may lie further from one edge or both than is given, and one just inside the true gap may be missed.", "The search was cut short on the side of more negative charges, so one that isn't counted may be stable near the conduction band.", "At a charge of −1, +2 and −2 it has moved so far that it is really an interstitial beside a vacancy."], "on DD-RSH-CAM": ["Our DFT code then relaxed the perfect cell and ten of the defect's structures in DD-RSH-CAM, on the same lattice. The perfect cell's atoms moved by up to 0.02 Å, which gained 0.04 eV, and the defect's structures were given the same moves beforehand. The valence-band top and the gap of 7.26 eV are DD-RSH-CAM's by our DFT code for the crystal's own cell, whose atoms were relaxed likewise, but on a k-mesh and with its symmetry kept. That widened the gap by 0.02 eV. DD-RSH-CAM's share of exact exchange falls from 100% at short range to 25% at long range, which is the inverse of the crystal's electronic permittivity, and is half way between at 0.3 Å.", "At each structure's end our DFT code searched for a lower electronic state, with the net spin free. The atoms were held in that search, so it can miss a state that is lower only once they have moved. For the states that count it found none more than 0.03 eV lower.", "With r²SCAN, VASP also relaxed the states that are stable or nearly so in a larger supercell, of 168 atoms whose images lie 13.4 Å apart, and corrected them likewise. That changed their energies by +0.14 eV at +2, +0.08 eV at +1, −0.04 eV at 0, −0.04 eV at −1, −0.10 eV at −2 and −0.11 eV at −3. DD-RSH-CAM wasn't run in that cell, and its energies at those charges are given the same changes. A still larger cell might move a level by up to as much again, either way. Any other charge takes the change of the nearest one that was repeated.", "As the Fermi level rises through the gap, the defect's charge goes from +2 to 0, then −1, then −2, then −3, then −4. (+2/0) lies 1.48 eV above the valence-band top and 5.78 eV below the conduction-band bottom. It takes more than one electron at once (negative U), and there the charge +1 lies 0.18 eV higher. (0/−1) lies 3.86 eV above the valence-band top and 3.40 eV below the conduction-band bottom. (−1/−2) lies 6.16 eV above the valence-band top and 1.11 eV below the conduction-band bottom. (−2/−3) lies 6.92 eV above the valence-band top and 0.35 eV below the conduction-band bottom. (−3/−4) lies 7.11 eV above the valence-band top and 0.15 eV below the conduction-band bottom.", "Counting from the valence-band top, the study from r²SCAN's energies, in HSE06's gap of 6.1 eV, has (+2/+1) at 0.81 eV; (+1/0) at 1.39 eV; (0/−1) at 3.05 eV; (−1/−2) at 5.41 eV. That puts (+2/+1) 5.32 eV, (+1/0) 4.74 eV, (0/−1) 3.08 eV and (−1/−2) 0.72 eV below HSE06's conduction-band bottom.", "At a charge of 0, it has 4 N at 2.07 to 2.13 Å, where Si had 4 N at 1.74 Å. At a charge of −1, with one unpaired electron and 98% of the atoms' spin on one Ce, it has 6 N at 2.29 to 2.76 Å, where Si had 4 N at 1.74 Å (of which 1 N is now 4.00 Å away), and lies 2.2 Å off the site. At a charge of +2, it has 5 N at 2.10 to 2.55 Å, where Si had 4 N at 1.74 Å (of which 1 N is now 4.58 Å away), and lies 2.0 Å off the site, and one N atom has moved 1.0 Å away from the defect's site, and two N have formed a bond of 1.49 Å. At a charge of −2, with two unpaired electrons and 72% of the atoms' spin on one Ce, it has 7 N at 2.40 to 2.90 Å and 1 Si at 2.93 Å, where Si had 4 N at 1.74 Å and 1 Si at 3.11 Å (of which 1 N is now 4.08 Å away), and lies 2.2 Å off the site. At a charge of −3, with one unpaired electron and 97% of the atoms' spin on one Ce, it has 8 N at 2.47 to 2.97 Å and 4 Si at 2.82 to 2.99 Å, where Si had 4 N at 1.74 Å and 2 Si at 2.96 to 3.02 Å (of which 1 N is now 4.13 Å away), and lies 2.3 Å off the site.", "The defect's own relaxation in DD-RSH-CAM gained 0.10 eV at +2, 0.11 eV at +1, 0.08 eV at 0, 0.03 eV at −1, 0.05 eV at −2, 0.05 eV at −3 and 0.10 eV at −4.", "At a charge of −1 the defect can capture a hole from the valence-band top, which frees 3.86 eV. The atoms then rearrange, by 23.3 amu^½ Å in mass-weighted distance, and give 2.00 eV to phonons, so the emission peaks at 1.86 eV. Of that relaxation, 0.22 eV is the correction for the cell's size, mostly for the ions' polarisation beyond it. The motion and its forces are only those within the cell. An atom moves by 1.5 Å or more, even to the nearest copy of the final structure. Any error in DD-RSH-CAM's gap passes into these energies. So this capture's relaxation probably includes a step from one well to another, which one pair of parabolas doesn't describe, and no phonon energy, Huang–Rhys factor, barrier or width is given. This isn't the light of a transition within Ce's own d or f shells, which wasn't calculated. This hybrid's light, as it's calculated here, wasn't checked against measurement.", "Where Ce has a partly filled d or f shell, its levels are less sure, since its starting structures and spins come from semilocal functionals, and a hybrid too can misplace such a shell. Spin–orbit coupling is left out, though it is strong in the f shell of Ce. That near the conduction-band bottom, and at so high a charge, (−3/−4) may not lie in the gap at all, given the error of the correction for the cell's size. The search stops at a charge of −4, though the defect may have room for more electrons. So a level may be missing where the Fermi level is high.", "The charge −3 is stable by only 0.10 eV, which is within this method's error, so it may not be stable at all. In the study in r²SCAN, but for the move of the valence-band top to HSE06's, the last hole at a charge of +2 is bound hardly more deeply, if at all, than one that traps itself in the perfect crystal, which gains perhaps 0.29 eV with its self-interaction avoided. So it may belong or pass to the host, and that charge may not be stable. In the study in r²SCAN, the last electron at a charge of −3 and −4 is bound hardly more deeply, if at all, than one that traps itself in the perfect crystal, which gains 0.35 eV with its self-interaction avoided. So it may belong or pass to the host, and those charges may not be stable.", "At a charge of −1, +2, −2 and −3 it has moved so far that it is really an interstitial beside a vacancy."]}, "run_times": ["HSE06 single point, with a search for lower states, in our DFT code, 2 runs (84 atoms): 182 to 760 s each on 8 vCPUs (AMD EPYC).", "HSE06 relaxation, with a search for lower states, in our DFT code, 11 runs (84 atoms): 106 to 3,375 s each on 8 vCPUs (AMD EPYC, Intel Xeon).", "HSE06 band edges of the host in our DFT code (28 atoms): 16 s on 16 vCPUs (AMD EPYC).", "HSE06 relaxation of the host's own cell in our DFT code (28 atoms): 45 s on 8 vCPUs (AMD EPYC).", "HSE06 band edges of the host in our DFT code (28 atoms): 135 s on 8 vCPUs (Intel Xeon).", "DD-RSH-CAM single point, with a search for lower states, in our DFT code, 2 runs (84 atoms): 237 to 414 s each on 8 vCPUs (AMD EPYC, Intel Xeon).", "DD-RSH-CAM relaxation, with a search for lower states, in our DFT code, 11 runs (84 atoms): 117 to 5,119 s each on 8 vCPUs (AMD EPYC, Intel Xeon).", "DD-RSH-CAM band edges of the host in our DFT code (28 atoms): 34 s on 16 vCPUs (AMD EPYC).", "DD-RSH-CAM relaxation of the host's own cell in our DFT code (28 atoms): 90 s on 8 vCPUs (AMD EPYC).", "DD-RSH-CAM band edges of the host in our DFT code (28 atoms): 92 s on 8 vCPUs (AMD EPYC).", "HSE06 single point of a reference in our DFT code, 2 runs (1 to 2 atoms): 13 to 41 s each on 8 vCPUs (AMD EPYC).", "r²SCAN single point, with a search for lower states, in our DFT code, 6 runs (84 atoms): 33 to 227 s each on 8 vCPUs (AMD EPYC, Intel Xeon).", "r²SCAN single point of a reference in our DFT code, 2 runs (1 to 2 atoms): 3 to 9 s each on 8 vCPUs (AMD EPYC).", "G₀W₀ of the host in our DFT code (28 atoms): 11 s on 16 vCPUs (AMD EPYC).", "G₀W₀ of a doped supercell in our DFT code, 2 runs (84 atoms): 92 to 114 s each on 16 vCPUs (Intel Xeon)."]}